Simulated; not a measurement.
{"formula": "Sr3Al2Si3", "space_group": "Cmcm", "property": "plasma frequency and Fermi velocity", "method": {"name": "r²SCAN", "program": "The DFT code and BoltzTraP2 26.3.1", "known_error": "In our tests on 28 metals, its plasma frequencies missed the measured ones by 13% in the median and were mostly too high, most of all in the magnets Fe and FeSn, at 1.7 and 2.6 times the measured."}, "notes": ["BoltzTraP2 interpolated the bands from 1748 irreducible k-points. The sums over the Fermi surface are at 300 K, without spin–orbit coupling. The plasma frequency is Drude's, unscreened. All electrons are taken to have one mean free path λ, which isn't calculated. Correlations that make electrons heavier are left out."], "structure": {"cell": {"a": 4.391, "b": 11.898, "c": 15.77}, "sites": [["Sr", "4c", 0, 0.03, 0.25], ["Sr", "8f", 0, 0.3379, 0.0997], ["Al", "8f", 0, 0.3741, 0.6178], ["Si", "4c", 0, 0.7458, 0.25], ["Si", "8f", 0, 0.0728, 0.0502]], "relaxed_in": "r²SCAN", "starting_structure": "a calculated one from the Alexandria database"}, "values": {"plasma_frequency_eV": 2.58, "rms_fermi_velocity_1e5_m_per_s": 3.94, "resistivity_times_mean_free_path_1e-16_ohm_m2": 30.7, "lowest_plasma_frequency_eV": 1.9, "highest_plasma_frequency_eV": 3.26, "resistivity_times_mean_free_path_along_best_axis_1e-16_ohm_m2": 20.4, "resistivity_times_mean_free_path_along_worst_axis_1e-16_ohm_m2": 49.8}, "ground_state": {"method": "r²SCAN", "program": "dft", "energy_above_hull_meV_per_atom": 102, "magnetic_order": "none"}, "notes_on_the_results": {"notes": ["The plasma frequency is 3.26 eV along a, 2.41 along b and 1.90 along c, with a root mean square of 2.58. On their own k-mesh, these sums have 0.42 states per eV and atom at the Fermi level.", "The resistivity times λ is 20.4 × 10⁻¹⁶ Ω m² along a, 34.9 along b and 49.8 along c, with a harmonic mean of 30.7."]}, "run_times": {"this_property": ["r²SCAN single point with band energies, 9 runs (16 atoms, 120 k-points): from 10 s (bands at 96 k-points) to 71 s (bands at 1,748 k-points) on 16 vCPUs, summing to 4.6 min.", "BoltzTraP2, band interpolation and Boltzmann transport, 5 runs (16 atoms, 8 bands): from 3 s (50 irreducible k-points) to 18 s (1,748 irreducible k-points) on 4 vCPUs (AMD EPYC), summing to 31 s.", "Together these used 76 vCPU-minutes."]}}